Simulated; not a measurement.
{"formula": "Pt5InP", "space_group": "P4/mmm", "property": "surface energy and work function", "of": {"face": "(1 0 0)", "terminations": ["Pt3P, with Pt2In at 1.98 Å beneath it as cut", "Pt2In, with Pt3P at 1.98 Å beneath it as cut"]}, "method": {"name": "r²SCAN on a slab", "program": "dft", "known_error": "In our r²SCAN tests, work functions were 0.2 eV too low on average and up to 0.7 (37 faces of 16 crystals), and five elements' mean surface energies within 21% of measurement; compounds' are untested."}, "notes": ["The surface stress is rough: in our test on one face of a metal, it went from 0.8 to 1.9 N/m with the mesh and the thickness.", "The cut breaks 21.6 Pt–Pt (2.80 to 2.88 Å), 14.4 Pt–In (2.80 to 2.88 Å) and 7.2 Pt–P (2.44 Å) bonds per nm², for the two new faces together.", "The slab's two sides differ, so its energy and stress are their means, and any pair of numbers is in the order of the terminations.", "The slab is bare and stoichiometric. A learned potential (PET-OMat) chose its cut and starting positions, from which r²SCAN relaxed it, with its middle held. A reconstruction may have been missed, and no other thickness was tried.", "The values leave out spin–orbit coupling."], "structure": {"cell": {"a": 3.963, "c": 7.025}, "sites": [["Pt", "1a", 0, 0, 0], ["Pt", "4i", 0, 0.5, 0.2977], ["In", "1c", 0.5, 0.5, 0], ["P", "1b", 0, 0, 0.5]], "relaxed_in": "r²SCAN", "starting_structure": "a calculated one from the Materials Project", "slab": {"atoms": 28, "thickness_A": 15.9, "surface_cell": {"a": 3.96, "b": 7.03, "gamma": 90.0}}}, "values": {"mean_surface_energy_J_per_m2": 1.74, "work_function_eV": [5.41, 4.65], "mean_tensile_surface_stress_averaged_over_directions_N_per_m": 2.4, "outer_atoms_move_out_from_slab_middle_A": [{"Pt": -0.05, "P": -0.04}, {"Pt": -0.12, "In": 0.16}]}, "ground_state": {"method": "r²SCAN", "program": "dft", "energy_above_hull_meV_per_atom": 0, "magnetic_order": "none"}, "notes_on_the_results": {"notes": ["Another cut of this face gives 1.79 J/m²."]}, "run_times": {"this_property": ["The learned potential PET-OMat, first guess at the structure, which DFT may not use (7 atoms): 12 s on 4 vCPUs (AMD EPYC).", "The learned potential PET-OMat, screening and relaxations of candidate slabs, 3 runs (at most 112 atoms): from 38 s (1 face) to 3.1 min (13 faces) on 16 vCPUs (AMD EPYC), summing to 4.5 min.", "r²SCAN relaxation in a fixed cell, 5 runs (cell with vacuum): from 19 s (28 atoms, 49 k-points, 4 steps) to 3.0 min (56 atoms, 30 k-points, 6 steps) on 16 vCPUs (AMD EPYC), summing to 7.3 min.", "r²SCAN single point, 8 runs: from 14 s (14 atoms, 10×10×10 k-mesh) to 2.5 min (56 atoms, 56 k-points, cell with vacuum) on 16 vCPUs (AMD EPYC), summing to 7.4 min.", "r²SCAN single point, 2 runs (7 atoms): 41 s (1,904 k-points) and 63 s (1,862 k-points) on 4 vCPUs (AMD EPYC).", "Together these used 5.2 vCPU-hours.", "These runs were for 5 cuts of its faces together."]}}